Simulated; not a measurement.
{"formula": "C", "crystal": "diamond", "space_group": "Fd-3m", "property": "how much a point defect lowers the lattice thermal conductivity", "of": {"defect": "Ca on C's site", "site": "8a (0.125, 0.125, 0.125)", "charge": -1, "unpaired_electrons": 1, "guest's_distance_from_that_site_in_r²SCAN_Å": 0.32, "masses_amu": {"Ca": 40.1, "C": 12.0}, "1e20_per_cm3_as_percent_of_the_atoms": 0.056}, "series": ["Defects on C's site in diamond, at a charge of −1, as scatterers of heat", "Ca on C's site in diamond, at each charge, as a scatterer of heat", "Ca on C's site in different crystals, at a charge of −1, as a scatterer of heat"], "method": {"programs": "VASP 6.6.1 for the forces, phono3py 4.13 for three-phonon scattering and the Boltzmann equation, FourPhonon 1.3 for four-phonon scattering, and our own scripts for the sum over the three lowest branches, isotope scattering (by Tamura's formula), relaxations, force constants and T-matrix", "steps": ["The defect's spin and starting structure were taken from a separate search of ours in VASP, among several structures.", "It was relaxed in r²SCAN in supercells of 64 and 216 sites, and from r²SCAN's structure in HSE06 and in PBEsol in 64, each at that method's own lattice constants, in a uniform background charge, with its spin held. Since one k-point can distort a defect in the small supercell, r²SCAN relaxed it there with 4 symmetric ones, and the force that one alone then leaves was taken out of the other two methods' first relaxations. Its distances and stretching constants are given for the large supercell in r²SCAN, and for the small one in the other two. ", "In each of those, force constants were calculated for the guest and its first neighbours, and for any far-moved or spin-bearing atoms and their neighbours, by moves of ±0.02 Å, with symmetry used for equivalent atoms. In r²SCAN's small supercell that was done for the nearest 17 atoms, out to about the second neighbours, and every method takes the outer ones' part from there. HSE06 and PBEsol take the change from the small supercell to the large one from r²SCAN. Further out, to about 7 Å, the change in the force constants comes from the defect's strain and the pure crystal's third-order constants.", "Each phonon's rate of scattering is the T-matrix's, which holds to all orders for one defect in an endless crystal (after Mingo and others, 2010). It's averaged over the defect's orientations, multiplied by the concentration, and added to the phonon's other rates. A rate that is given for a frequency is a weighted mean over the phonons within about 12% of it, each scaled to it as the fourth power (or within about 20% and as the square, for the pure crystal's). So near a sharp resonance it can be far from the rate at that very frequency. Mass and bonds interfere, so their separate parts don't add up to the whole. A resonance here is a frequency at which one scattering channel's phase shift rises through an odd multiple of π/2, where that channel scatters as strongly as it can. It may be sharp or very broad, and is counted only if the shift goes on by at least 0.1π before it falls back. The shifts are found with the crystal's spectrum smoothed over about 0.2% of its highest frequency, so a resonance that needs a sharper feature of that spectrum, such as a flat band's edge, isn't counted. In 200 tests on coarser grids of frequencies and wavevectors, 96% gave the same result within 3%. In the others the lowest resonance moved by up to 60%, or was found on only one grid.", "The pure crystal was relaxed in each method, at 0 K and with no thermal expansion. HSE06's was relaxed in r²SCAN with the hybrid's change in the forces and stress added, as found in a supercell of 64 atoms.", "Its harmonic force constants come from moving each atom by ±0.02 Å, in r²SCAN in a supercell of 216 atoms. HSE06's and PBEsol's are those, plus the method's own difference from r²SCAN in 64 atoms. Each supercell has one k-point, away from Γ, and a cutoff of 420 eV.", "Its third- and fourth-order constants were fitted to the forces in small, randomly shaken supercells, in r²SCAN and in PBEsol. HSE06 has no fit of its own. It takes r²SCAN's, with the third order multiplied by 1.06, the ratio of the two methods' cubic forces in one shaken supercell.", "The conductivity is the lattice's alone, with three-phonon, four-phonon and natural isotope scattering, and is a mean over directions unless one is named. Relaxation times were summed over a mesh of 29,791 wavevectors, except in the three lowest branches, which our own script summed over 6,000 distinct ones that crowd towards Γ. There the three- and four-phonon rates are interpolated, with the three-phonon ones near Γ calculated on meshes two and four times as fine. For longer waves than were calculated, both are taken to fall as the square of the frequency. What the full solution of the Boltzmann equation adds to the relaxation times' result was taken from a mesh of 9,261 wavevectors, and the tunnelling between branches was added."], "known_error": "This method missed our pass mark against measurements at 300 K. For 11 impurities that give few free carriers, r²SCAN's added thermal resistivity is typically off by a factor of 1.6, either way, where the mark was 1.5. The worst three are off by 2.5 to 3, and the conductivity itself typically by 22%. Of 21 pairs of their samples that differ clearly, 15 are in the right order. A twelfth impurity gave no result. It's much worse for dopants that give free carriers. For five in Si, 3C-SiC and GaN, the measured added resistivity is typically four times r²SCAN's, and can be far more, probably because the carriers' own scattering is left out. So these values aren't those of a crystal with that many free carriers. The change in the force constants is cut off beyond the nearest atoms, in every method alike. Against r²SCAN's own forces for a frozen sound wave, on ten dopants, that put the bonds' part of the scattering off by about 10% in the middle of the acoustic band, and by a typical factor of 1.5 (2.7 at worst) at the lowest frequencies tested, either way. Against published calculations of 12 defects, r²SCAN's added resistivity is within 40% for nine. For three shallow dopants it's about two to four times smaller than theirs, which we haven't explained."}, "results": {"r²SCAN": {"mean_conductivity_at_300_K_without_free_carriers_W_per_m_K": {"pure": 2250, "1e17 per cm³": 2230, "1e18 per cm³": 2060, "1e19 per cm³": 1340, "1e20 per cm³": 434, "1e21 per cm³": 124}, "defects_per_cm3_that_lower_it_by": {"a tenth": 1.2e+18, "half": 1.6e+19}, "with_1e20_defects_per_cm3": {"fall_at_300_K_percent": 81, "added_thermal_resistivity_at_300_K_m_K_per_kW": 1.9, "conductivity_at_300_K_with_part_of_the_scattering_W_per_m_K": {"the change of mass alone": 741, "the change of the bonds alone": 471}, "other_conductivities_W_per_m_K": {"at 200 K": {"pure": 4770, "with_defects": 652}, "at 400 K": {"pure": 1540, "with_defects": 397}, "at 600 K": {"pure": 964, "with_defects": 359}, "with boundaries that limit free paths to 20 nm, at 300 K": {"pure": 77.9, "with_defects": 59.6}, "with boundaries that limit free paths to 100 nm, at 300 K": {"pure": 314, "with_defects": 151}, "with boundaries that limit free paths to 1000 nm, at 300 K": {"pure": 1220, "with_defects": 265}}, "below_which_half_of_the_heat_is_carried_by_relaxation_times_at_300_K": {"frequency_THz": {"pure": 14}, "free_path_nm": {"pure": 500}}, "mean_scattering_rates_of_phonons_at_300_K_per_ns": {"4 THz": {"by_the_defects": 310, "by_their_mass_alone": 0.27, "by_their_bonds_alone": 2.5, "in_the_pure_crystal": 4.3}, "6 THz": {"by_the_defects": 290, "by_their_mass_alone": 1.7, "by_their_bonds_alone": 290, "in_the_pure_crystal": 8.7}, "8 THz": {"by_the_defects": 240, "by_their_mass_alone": 8.1, "by_their_bonds_alone": 200, "in_the_pure_crystal": 13}, "12 THz": {"by_the_defects": 75, "by_their_mass_alone": 160, "by_their_bonds_alone": 180, "in_the_pure_crystal": 19}, "16 THz": {"by_the_defects": 150, "by_their_mass_alone": 130, "by_their_bonds_alone": 160, "in_the_pure_crystal": 21}, "24 THz": {"by_the_defects": 130, "by_their_mass_alone": 70, "by_their_bonds_alone": 130, "in_the_pure_crystal": 40}}}, "lowest_resonance": {"frequency_THz": 3.9}, "the_guest's_neighbours": [{"to": "2 C", "distance_Å": 1.9, "stretching_constant_eV_per_Å2": 25.4}, {"to": "2 C", "distance_Å": 2.03, "stretching_constant_eV_per_Å2": 20.8}], "C's_neighbours_in_the_pure_crystal": [{"to": "4 C", "distance_Å": 1.54, "stretching_constant_eV_per_Å2": 13.8}], "principal_stiffnesses_against_moving_that_atom_alone_eV_per_Å2": {"Ca": [17.4, 28.3, 47.8], "C in the pure crystal": [46.2, 46.2, 46.2]}}, "HSE06": {"mean_conductivity_at_300_K_without_free_carriers_W_per_m_K": {"pure": 2510, "1e17 per cm³": 2480, "1e18 per cm³": 2280, "1e19 per cm³": 1480, "1e20 per cm³": 479, "1e21 per cm³": 137}, "defects_per_cm3_that_lower_it_by": {"a tenth": 1.1e+18, "half": 1.5e+19}, "with_1e20_defects_per_cm3": {"fall_at_300_K_percent": 81, "added_thermal_resistivity_at_300_K_m_K_per_kW": 1.7, "conductivity_at_300_K_with_part_of_the_scattering_W_per_m_K": {"the change of mass alone": 833, "the change of the bonds alone": 529}, "other_conductivities_W_per_m_K": {"at 200 K": {"pure": 5440, "with_defects": 727}, "at 400 K": {"pure": 1700, "with_defects": 436}, "at 600 K": {"pure": 1060, "with_defects": 395}, "with boundaries that limit free paths to 20 nm, at 300 K": {"pure": 79.3, "with_defects": 61.2}, "with boundaries that limit free paths to 100 nm, at 300 K": {"pure": 323, "with_defects": 157}, "with boundaries that limit free paths to 1000 nm, at 300 K": {"pure": 1300, "with_defects": 282}}, "below_which_half_of_the_heat_is_carried_by_relaxation_times_at_300_K": {"frequency_THz": {"pure": 14}, "free_path_nm": {"pure": 580}}, "mean_scattering_rates_of_phonons_at_300_K_per_ns": {"4 THz": {"by_the_defects": 280, "by_their_mass_alone": 0.25, "by_their_bonds_alone": 2.2, "in_the_pure_crystal": 3.3}, "6 THz": {"by_the_defects": 110, "by_their_mass_alone": 1.6, "by_their_bonds_alone": 290, "in_the_pure_crystal": 6.9}, "8 THz": {"by_the_defects": 290, "by_their_mass_alone": 7.5, "by_their_bonds_alone": 120, "in_the_pure_crystal": 11}, "12 THz": {"by_the_defects": 72, "by_their_mass_alone": 140, "by_their_bonds_alone": 190, "in_the_pure_crystal": 17}, "16 THz": {"by_the_defects": 150, "by_their_mass_alone": 130, "by_their_bonds_alone": 160, "in_the_pure_crystal": 19}, "24 THz": {"by_the_defects": 130, "by_their_mass_alone": 69, "by_their_bonds_alone": 130, "in_the_pure_crystal": 38}}}, "lowest_resonance": {"frequency_THz": 3.8}, "the_guest's_neighbours": [{"to": "2 C", "distance_Å": 1.88, "stretching_constant_eV_per_Å2": 27.7}, {"to": "2 C", "distance_Å": 2.01, "stretching_constant_eV_per_Å2": 21.4}], "C's_neighbours_in_the_pure_crystal": [{"to": "4 C", "distance_Å": 1.53, "stretching_constant_eV_per_Å2": 15.6}], "principal_stiffnesses_against_moving_that_atom_alone_eV_per_Å2": {"Ca": [17.1, 29.3, 49.8], "C in the pure crystal": [48.9, 48.9, 48.9]}}, "PBEsol": {"mean_conductivity_at_300_K_without_free_carriers_W_per_m_K": {"pure": 2220, "1e17 per cm³": 2200, "1e18 per cm³": 2040, "1e19 per cm³": 1350, "1e20 per cm³": 435, "1e21 per cm³": 114}, "defects_per_cm3_that_lower_it_by": {"a tenth": 1.3e+18, "half": 1.7e+19}, "with_1e20_defects_per_cm3": {"fall_at_300_K_percent": 80, "added_thermal_resistivity_at_300_K_m_K_per_kW": 1.9, "conductivity_at_300_K_with_part_of_the_scattering_W_per_m_K": {"the change of mass alone": 751, "the change of the bonds alone": 465}, "other_conductivities_W_per_m_K": {"at 200 K": {"pure": 4770, "with_defects": 612}, "at 400 K": {"pure": 1510, "with_defects": 401}, "at 600 K": {"pure": 934, "with_defects": 360}, "with boundaries that limit free paths to 20 nm, at 300 K": {"pure": 79.5, "with_defects": 60.9}, "with boundaries that limit free paths to 100 nm, at 300 K": {"pure": 319, "with_defects": 153}, "with boundaries that limit free paths to 1000 nm, at 300 K": {"pure": 1210, "with_defects": 272}}, "below_which_half_of_the_heat_is_carried_by_relaxation_times_at_300_K": {"frequency_THz": {"pure": 14}, "free_path_nm": {"pure": 490}}, "mean_scattering_rates_of_phonons_at_300_K_per_ns": {"4 THz": {"by_their_mass_alone": 0.29, "in_the_pure_crystal": 4.1}, "6 THz": {"by_their_mass_alone": 1.9, "in_the_pure_crystal": 8.2}, "8 THz": {"by_the_defects": 270, "by_their_mass_alone": 9.0, "in_the_pure_crystal": 13}, "12 THz": {"by_the_defects": 82, "by_their_mass_alone": 170, "by_their_bonds_alone": 180, "in_the_pure_crystal": 19}, "16 THz": {"by_the_defects": 160, "by_their_mass_alone": 110, "by_their_bonds_alone": 160, "in_the_pure_crystal": 22}, "24 THz": {"by_the_defects": 130, "by_their_mass_alone": 71, "by_their_bonds_alone": 120, "in_the_pure_crystal": 42}}}, "the_guest's_neighbours": [{"to": "2 C", "distance_Å": 1.89, "stretching_constant_eV_per_Å2": 25.5}, {"to": "2 C", "distance_Å": 2.01, "stretching_constant_eV_per_Å2": 20.7}], "C's_neighbours_in_the_pure_crystal": [{"to": "4 C", "distance_Å": 1.54, "stretching_constant_eV_per_Å2": 14.2}], "principal_stiffnesses_against_moving_that_atom_alone_eV_per_Å2": {"Ca": [16.2, 27.0, 46.1], "C in the pure crystal": [45.1, 45.1, 45.1]}}}, "structure": {"host": {"cell_in_Å": {"r²SCAN": {"a": 3.561}, "HSE06": {"a": 3.543}, "PBEsol": {"a": 3.555}}, "sites_in_r²SCAN": [["C", "8a", 0.125, 0.125, 0.125]], "origin_choice": 2, "starting_structure": "a measured one from the Crystallography Open Database"}, "the_guest's_place_in_r²SCAN_as_fractions_of_the_cell": [0.037, 0.121, 0.122], "nearby_atoms_in_r²SCAN_in_Å_from_the_guest_with_x_along_a_and_y_in_the_plane_of_a_and_b": [["Ca", 0.0, 0.0, 0.0], ["C", -0.84, -1.2, -1.21], ["C", -0.82, 1.22, 1.22], ["C", 1.39, -1.03, 1.06], ["C", 1.39, 1.06, -1.03], ["C", -1.51, -1.83, -0.04], ["C", -1.51, -0.04, -1.83], ["C", -1.51, 0.06, 1.85], ["C", -1.5, 1.85, 0.06], ["C", 0.35, -1.78, 1.81], ["C", 0.35, 1.81, -1.78], ["C", 0.3, -1.84, -1.84], ["C", 0.3, 1.86, 1.86], ["C", -2.36, -0.87, 0.89], ["C", -2.36, 0.89, -0.87]]}, "notes": {"on all the methods": ["These values are for this defect alone, spread at random, with no clusters or precipitates. The higher concentrations may be far more than the crystal can dissolve.", "A charged defect comes with free carriers or with other defects that balance its charge, and their own scattering is left out, as is any heat that carriers conduct. For a shallow dopant, the free carriers can scatter more than the dopant does.", "Scattering by the defect's spin, or by its hopping between equivalent distortions, is left out.", "Spin–orbit coupling is left out.", "In r²SCAN, the added resistivity at 1e20 per cm³ changes by 1.2% without the finest mesh of wavevectors, by relaxation times, and by 2.5% if the second neighbours' own force constants come from the strain alone.", "In the small supercell, one k-point leaves a force of up to 0.74 eV/Å in r²SCAN on the structure that was relaxed with several. So the defect feels its periodic images strongly there, and the other methods' differences from r²SCAN are less sure.", "The pure crystal's own force constants and scattering rates were calculated once beforehand, in 65 core-hours, which the runs below leave out.", "VASP prints its BRMIX warning once in a charged cell's first, rough run, since that starts from neutral atoms' density. That one is harmless."], "on PBEsol": ["One distortion of the atoms around the defect is nearly unstable, with 4.3% of its stiffness in the pure crystal. Small errors in the force constants then matter much, so these values are rough.", "Relaxed with one k-point, it left r²SCAN's structure. So it was relaxed again with 4 symmetric ones, from both structures. The lower result is used, or that from r²SCAN's if they lie within 3 meV. That structure lies within 0.01 Å of r²SCAN's."]}, "run_times": ["r²SCAN relaxation in VASP, 2 runs (64 to 216 atoms): 645 to 1,116 s each on 32 vCPUs (AMD EPYC).", "r²SCAN relaxation in VASP (64 atoms): 64 s on 16 vCPUs (AMD EPYC).", "r²SCAN force constants in VASP (64 atoms): 1,735 s on 16 vCPUs (AMD EPYC).", "the change in the force constants, and the supercell's stability, 7 runs: 1 to 2 s each on 4 vCPUs (AMD EPYC, Intel Xeon).", "r²SCAN force constants in VASP, 8 runs (216 atoms): 736 to 1,455 s each on 32 vCPUs (AMD EPYC, Intel Xeon).", "the T-matrix, and the Boltzmann equation in phono3py, 3 runs: 303 to 436 s each on 16 vCPUs (AMD EPYC, Intel Xeon).", "the scattering's phase shifts, for any resonances, 3 runs: 85 to 112 s each on 16 vCPUs (AMD EPYC).", "HSE06 relaxation in VASP (64 atoms): 274 s on 16 vCPUs (AMD EPYC).", "HSE06 single point, with the orbitals' phases, in VASP (64 atoms): 142 s on 16 vCPUs (Intel Xeon).", "HSE06 force constants in VASP, 2 runs (64 atoms): 1,033 to 2,810 s each on 16 vCPUs (AMD EPYC, Intel Xeon).", "PBEsol relaxation in VASP, 4 runs (64 atoms): 28 to 280 s each on 16 vCPUs (AMD EPYC, Intel Xeon).", "PBEsol force constants in VASP, 4 runs (64 atoms): 332 to 952 s each on 16 vCPUs (AMD EPYC, Intel Xeon).", "PBEsol relaxation in VASP, 2 runs (64 atoms): 129 to 326 s each on 32 vCPUs (AMD EPYC, Intel Xeon)."]}